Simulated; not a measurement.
{"formula": "CsMo3Br3Cl4", "space_group": "P-31c", "property": "electronic permittivity and Born charges", "method": {"name": "HSE06 perturbation theory, with the ions held, on the structure from r²SCAN+U+rVV10 (U = 2.7 eV on Mo)", "program": "dft", "known_error": "In our tests of HSE06 on 19 crystals without moments, the electronic permittivity was typically 2% from the measured one, and at worst 35% too low."}, "notes": ["The indices and the reflectance, at normal incidence, hold well below the gap and above the vibrations, and the polarisability is by Clausius and Mossotti's relation. A single permittivity is a mean over directions, and the single index and the reflectance follow from the mean electronic permittivity. The principal indices are listed lowest first, and the birefringence is their spread.", "Tensors have x along a and y in the plane of a and b, and a Born tensor is that of the atom at its site's listed position, with a row for each direction of the field. An element's sites are numbered in the structure's order.", "The structure's stability wasn't tested in HSE06.", "The remaining notes are on the crystal's structure and ground state.", "A U works against bonds between atoms of Mo or W, and favours moments in their place. There are such bonds in this crystal, whose energy above the hull may therefore be much too high, unless the competing phases have them too.", "In our tests on five chlorides and bromides, the gap in r²SCAN with a U was up to 1.5 eV too narrow."], "caution": "The crystal's structure or ground state is in some doubt; see the notes after the results.", "structure": {"cell": {"a": 10.009, "c": 14.715}, "sites": [["Cs", "2b", 0, 0, 0], ["Cs", "2c", "1/3", "2/3", 0.25], ["Mo", "12i", 0.1825, 0.5172, 0.678], ["Br", "12i", 0.043, 0.3525, 0.0838], ["Cl", "4f", "1/3", "2/3", 0.5438], ["Cl", "12i", 0.0472, 0.3759, 0.8205]], "relaxed_in": "r²SCAN+U+rVV10 (U = 2.7 eV on Mo)", "starting_structure": "a calculated one from the Materials Project"}, "values": {"electronic_permittivity": 3.76, "refractive_index": 1.94, "principal_refractive_indices": [1.936, 1.936, 1.943], "birefringence": 0.008, "reflectance_below_the_gap": 0.102, "electronic_polarisability_Å3_per_formula_unit": 36.5, "electronic_permittivity_tensor": [[3.75, 0, 0], [0, 3.75, 0], [0, 0, 3.78]], "born_charges_e": [{"site": "Cs1", "mean": 1.48, "tensor": [[1.64, -0.26, 0], [0.26, 1.64, 0], [0, 0, 1.15]]}, {"site": "Cs2", "mean": 1.46, "tensor": [[1.6, 0, 0], [0, 1.6, 0], [0, 0, 1.16]]}, {"site": "Mo", "mean": 1.33, "tensor": [[1.29, 0.33, 0.2], [0.37, 1.35, 0.34], [0.25, 0.37, 1.36]]}, {"site": "Br", "mean": -1.14, "tensor": [[-1.82, -0.08, 0.79], [-0.14, -0.56, -0.05], [0.92, -0.06, -1.05]]}, {"site": "Cl1", "mean": -0.46, "tensor": [[-0.13, -0.01, 0], [0.01, -0.13, 0], [0, 0, -1.14]]}, {"site": "Cl2", "mean": -0.53, "tensor": [[-0.49, -0.37, 0.1], [-0.31, -0.77, 0.17], [0.13, 0.25, -0.32]]}]}, "ground_state": {"method": "r²SCAN+U+rVV10", "program": "dft", "energy_above_hull_meV_per_atom": 269, "magnetic_order": "none"}, "notes_on_the_results": {"notes": ["The remaining notes are on the crystal's structure and ground state.", "The crystal's relaxation began in space group P31c with 44 atoms in the primitive cell, and ended within 0.03 Å of the higher symmetry of space group P-31c.", "The lowest calculated mixture of competing phases rests on the fitted energy of Mo, with which that metal's compounds are usually off by 0.1 eV for each of its atoms, and seldom by over 0.3. Alloys and other metal-rich compounds of Mo are left out in r²SCAN+U+rVV10, and one of them might lower the mixture."]}, "run_times": {"this_property": ["HSE06 single point (44 atoms, 3 k-points): 76 s on 16 vCPUs (Intel Xeon).", "HSE06 DFPT permittivity and Born charges with their ground state (44 atoms, 3 k-points, further k-points of its own for the field's response): 5.5 min on 32 vCPUs (Intel Xeon).", "Together these used 3.3 vCPU-hours."]}}